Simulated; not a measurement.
{"formula": "LiTi2O4", "space_group": "Fd-3m", "property": "the optical frequencies, with the atoms that move in each", "method": {"name": "lattice dynamics at Γ, starting from the crystal as relaxed in rev-vdW-DF2", "program": "VASP 6.6.1", "run_in": "rev-vdW-DF2", "as_run": ["VASP calculated the vibrations at Γ from displacements in rev-vdW-DF2, for the relaxed crystal."], "in_general": "The harmonic frequencies at the zone centre of the primitive cell are calculated in the ground state's own method and magnetic order, for a metal or an insulator. They leave out the longitudinal shift, anharmonicity and the rest of the zone, so they can't show that a crystal is stable. Against 15 or more crystals' measurements, r²SCAN's and HSE06's highest frequency was typically 2 or 3% off, more if soft. Our DFT code gives the force constants, or VASP the forces on displaced atoms, from which our own scripts take them. The scripts impose the crystal's symmetry and the acoustic sum rule, and find the modes."}, "notes": ["VASP calculated the vibrations at Γ from displacements in rev-vdW-DF2, for the relaxed crystal."], "structure": {"origin_choice": 2, "cell": {"a": 8.392}, "sites": [["Li", "8a", 0.125, 0.125, 0.125], ["Ti", "16d", 0.5, 0.5, 0.5], ["O", "32e", 0.2621, 0.2621, 0.2621]], "relaxed_in": "rev-vdW-DF2", "starting_structure": "a measured one from the Crystallography Open Database"}, "values": {"lowest_optical_vibration_at_Γ_in_cm⁻¹": 116, "highest_vibration_at_Γ_without_the_longitudinal_shift_in_cm⁻¹": 625}, "notes_on_the_results": {"notes": ["Optical vibrations at Γ in cm⁻¹, each with the element that has the largest share of its kinetic energy: 116 (×3, 89% Ti), 205 (×2, 100% Ti), 277 (×3, 64% Ti), 362 (×3, 89% O), 364 (×3, 84% Li), 367 (×2, 100% O), 381 (×3, 49% Li), 398 (×3, 100% O), 420 (×3, 55% O), 467 (×2, 100% O), 469 (×3, 84% O), 498 (78% Ti), 533 (×3, 100% O), 560 (×3, 60% O), 591 (78% O), 625 (100% O).", "Each element's frequency in cm⁻¹, if one of its atoms moved in every primitive cell, all in step, with the other atoms held, as a root mean square over sites and directions: Li 373, Ti 309 and O 445. The root mean square of all the frequencies at Γ, with the three acoustic ones as zero, is 400 cm⁻¹."]}, "run_times": {"this_calculation": ["VASP, rev-vdW-DF2 forces in one displaced cell for Γ phonons, 4 runs (14 atoms, 9×9×9 k-mesh): 4.8 to 9.4 min each on 16 vCPUs (AMD EPYC), summing to 29 min."]}}